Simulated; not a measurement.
{"formula": "Ca2NiCuP2", "space_group": "P-6m2", "property": "electric field gradients and quadrupole couplings", "method": {"name": "r²SCAN", "program": "dft", "known_error": "In our tests on 74 crystals, 83 quadrupole couplings of various elements lay typically 10% from the measured ones, and within 25% four times in five, though small ones can be far off."}, "notes": ["The gradients are for atoms at rest. Vzz is the tensor's principal value of largest size. A coupling is the size of eQVzz/h, for the isotope's tabulated quadrupole moment Q (Stone, IAEA, INDC(NDS)-0833, 2021). A site's number counts its element's sites in the structure's order."], "caution": "Some of these results are doubtful; see the notes after them.", "structure": {"cell": {"a": 3.899, "c": 8.222}, "sites": [["Ca", "2g", 0, 0, 0.2439], ["Ni", "1c", "1/3", "2/3", 0], ["Cu", "1f", "2/3", "1/3", 0.5], ["P", "1d", "1/3", "2/3", 0.5], ["P", "1e", "2/3", "1/3", 0]], "relaxed_in": "r²SCAN", "starting_structure": "a calculated one from the Open Quantum Materials Database"}, "values": {"sites": {"Ca": {"Vzz_1e21_V_per_m2": -1.01, "asymmetry": 0.0, "isotope": "43Ca", "quadrupole_coupling_size_MHz": 0.998, "highest_NQR_line_MHz": 0.214}, "Ni": {"Vzz_1e21_V_per_m2": null}, "Cu": {"Vzz_1e21_V_per_m2": 10.0, "asymmetry": 0.0, "Vzz_axis": "along c", "isotope": "63Cu", "quadrupole_coupling_size_MHz": 53.3, "highest_NQR_line_MHz": 26.7}, "P1": {"Vzz_1e21_V_per_m2": -0.86, "asymmetry": 0.0}, "P2": {"Vzz_1e21_V_per_m2": -0.78, "asymmetry": 0.0}}}, "ground_state": {"method": "r²SCAN", "program": "dft", "energy_above_hull_meV_per_atom": 7, "magnetic_order": "none"}, "notes_on_the_results": {"notes": ["In 10²¹ V/m², Vzz comes out as +0.25 (asymmetry 0.00) at Ni. That isn't given as a value, since it changes much with the k-points.", "By Löwdin's projections, Cu's d orbitals hold 9.71 electrons, and dxy + dx²−y² − (dxz + dyz)/2 − dz² is −0.07, with z along the axis of Vzz. These counts move charge from anions to cations, so they compare only between sites with like neighbours, and to about 0.03 electron. A positive imbalance makes Vzz more positive, but uneven p orbitals, which aren't counted, often outweigh it.", "At Ca, P1 and P2, a coarser mesh of k-points may change the gradient by up to a quarter, or by 0.04 × 10²¹ V/m² where it is small."]}, "run_times": {"this_property": ["r²SCAN single point with electric field gradients, 2 runs (6 atoms): 28 s (2,048 k-points) and 51 s (4,410 k-points) on 4 vCPUs (AMD EPYC).", "r²SCAN single point (6 atoms, 1,014 k-points): 19 s on 4 vCPUs (AMD EPYC).", "Together these used 6.5 vCPU-minutes."]}}